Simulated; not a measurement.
{"formula": "BaLaAgTeS2", "space_group": "Cmcm", "property": "orbital make-up of the electronic states", "method": {"name": "r²SCAN+rVV10, with Löwdin's projections of the states", "program": "our DFT code", "known_error": "In our tests on 61 crystals, our DFT code and VASP agreed within 0.05 eV on a centre and 1 point on a share nine times in ten, but another choice of orbitals often changes a share by 10 to 60% of itself, and typically moves a centre by 0.1 eV, or by 0.3 for an early metal's d and 0.7 for a metal's p."}, "notes": ["Our DFT code projects the states on free atoms' orbitals, made orthogonal by Löwdin's method, and our own script averages over energy, so counts and shares are approximate.", "A shell's centre is the mean energy of the middle 80% of its filled states, over all its element's atoms, and its marks are the means around their 10% and 90% points. Its count includes its share of the bonds, so a formally empty shell has one too.", "Energies are from the valence-band top, and states are counted down to −12 eV, or −17 for Ba 5p, La 5d, Te 5s, Te 5p and S 3p. A shell may have gaps between its marks, so its centre is a mean and needn't be a level. Weight in a distant band can pull a mark far out, and the centre too.", "The shares of the highest filled and the lowest empty state are means over any states that are degenerate with them. Those within 0.3 eV can differ, since a flatter band nearby can outweigh that state.", "The rest of the states lies in shells that aren't named, such as most elements' outer s, or in no orbital, as between the atoms. Most metals' empty p shells aren't projected on, so their neighbours' counts and shares take in part of that weight.", "The empty d shell of Ba is projected on for the shares, and not for the counts.", "The d shells of Ba and La are wide enough to take in part of the neighbours' states, so their weight in the filled states can be too high.", "The f shell of La is empty in the free atom, so its count is mixed in from other states, and its weight in the filled states depends much on the projection.", "These states are calculated without spin–orbit coupling, which would split Ba 5p and Te 5p.", "The remaining notes are on the crystal's structure and ground state.", "r²SCAN+rVV10 puts Cu's and Ag's filled d levels too high, so such a compound's gap is typically 0.6 to 1.1 eV too narrow, and can close."], "structure": {"cell": {"a": 4.296, "b": 14.664, "c": 11.53}, "sites": [["Ag", "4c", 0, 0.4837, 0.25], ["Ba", "4c", 0, 0.784, 0.25], ["La", "4a", 0, 0, 0], ["Te", "4c", 0, 0.1028, 0.25], ["S", "8f", 0, 0.3785, 0.0751]], "relaxed_in": "r²SCAN+rVV10", "starting_structure": "a calculated one from the Open Quantum Materials Database"}, "values": {"filled_shells": {"Ag 4d": {"electrons_per_atom": 9.8, "centre_eV": -4.1, "lower_mark_eV": -4.5, "upper_mark_eV": -1.9}, "Ba 5p": {"electrons_per_atom": 6.0, "centre_eV": -13.13, "lower_mark_eV": -13.5, "upper_mark_eV": -12.1}, "La 5d": {"electrons_per_atom": 1.8, "centre_eV": null, "lower_mark_eV": null, "upper_mark_eV": -1.2}, "La 4f": {"electrons_per_atom": 0.2, "centre_eV": -1.47, "lower_mark_eV": -4.4, "upper_mark_eV": -0.5}, "Te 5s": {"electrons_per_atom": 1.8, "centre_eV": -10.52, "lower_mark_eV": -11.2, "upper_mark_eV": -8.8}, "Te 5p": {"electrons_per_atom": 4.9, "centre_eV": -1.99, "lower_mark_eV": -4.3, "upper_mark_eV": -0.6}, "S 3p": {"electrons_per_atom": 5.0, "centre_eV": -2.26, "lower_mark_eV": -4.1, "upper_mark_eV": -1.1}}, "shares_within_0.3_eV_of_the_valence_band_top_percent": {"Te 5p": 62, "Ag 4d": 14, "S 3p": 11, "Ba 5d": 5, "La 5d": 3, "La 4f": 3, "the rest": 3}, "shares_within_0.3_eV_of_the_conduction_band_bottom_percent": {"La 5d": 49, "Ba 5d": 37, "S 3p": 3, "La 4f": 2, "Ag 4d": 2, "Te 5p": 1, "the rest": 6}, "shares_of_the_highest_filled_state_percent": {"Te 5p": 61, "S 3p": 16, "Ag 4d": 12, "Ba 5d": 5, "La 4f": 4, "the rest": 2}, "shares_of_the_lowest_empty_state_percent": {"La 5d": 48, "Ba 5d": 39, "Ag 4d": 3, "S 3p": 3, "Te 5p": 1, "the rest": 6}}, "ground_state": {"method": "r²SCAN+rVV10", "program": "our DFT code", "energy_above_hull_meV_per_atom": 91, "magnetic_order": "none"}, "notes_on_the_results": {"notes": ["Part of La 5d lies far down, among the s bands, which pull its lower mark down to −10.8 eV, and can pull its centre too, which comes out at −3.23 eV, so neither is given as a value.", "The highest energy at which Ba 5p holds most of the states is −12.87 eV, and the next band begins 0.60 eV above that."]}, "run_times": {"this_property": ["Our DFT code, r²SCAN+rVV10 single point with density of states, 2 runs (12 atoms, 108 k-points, 980-point k-mesh for the density of states): 46 to 47 s each on 16 vCPUs (AMD EPYC).", "Of these, the runs added for the analysis of the shells (methods run: r²SCAN+rVV10) used 12 vCPU-minutes.", "Of these, the runs added for the analysis of the band edges (methods run: r²SCAN+rVV10) used 13 vCPU-minutes.", "A calculation may also rest on runs that weren't added for it."]}}